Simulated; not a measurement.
{"formula": "MgFeIr4Ga2", "space_group": "P4/mmm", "property": "surface energy and work function", "of": {"face": "(1 0 1)", "terminations": ["2 Ir, with 2 Ga at 0.87 Å beneath it as cut", "MgFe, with 2 Ir at 0.87 Å beneath it as cut"]}, "method": {"name": "r²SCAN on a slab", "program": "dft", "known_error": "In our r²SCAN tests on four faces of Fe and Ni, work functions were 0.25 to 1.0 eV too low, and Fe's mean surface energy matched measurement; other magnets' are untested."}, "notes": ["The slab was started in the crystal's magnetic order, and no other was tried at the face.", "The surface stress is rough: in our test on one face of a metal, it went from 0.8 to 1.9 N/m with the mesh and the thickness.", "The moments are sizes, for each element's outermost atoms, however deep those lie. Each is within a sphere whose radius is about 0.4 of its atom's shortest bond, so a change in that bond at the face changes the value by that alone.", "The cut breaks 18.9 Ir–Ir (2.94 to 3.11 Å), 12.6 Fe–Ir (2.59 Å), 12.6 Ir–Ga (2.59 to 2.64 Å), 12.6 Mg–Ir (2.64 Å), 9.5 Fe–Ga (3.02 Å) and 9.5 Mg–Ga (3.02 Å) bonds per nm², for the two new faces together.", "The slab's two sides differ, so its energy and stress are their means, and any pair of numbers is in the order of the terminations.", "The slab is bare and stoichiometric. A learned potential (PET-OMat) chose its cut and starting positions, from which r²SCAN relaxed it, with its middle held. A reconstruction may have been missed, and no other thickness was tried.", "The values leave out spin–orbit coupling.", "The remaining notes are on the crystal's structure and ground state.", "r²SCAN can give a metal moments that are too large, or that the real one lacks, and can choose the wrong order."], "structure": {"cell": {"a": 4.276, "c": 6.046}, "sites": [["Mg", "1a", 0, 0, 0], ["Fe", "1d", 0.5, 0.5, 0.5], ["Ir", "4i", 0, 0.5, 0.257], ["Ga", "1b", 0, 0, 0.5], ["Ga", "1c", 0.5, 0.5, 0]], "relaxed_in": "r²SCAN", "starting_structure": "a calculated one from the Open Quantum Materials Database", "slab": {"atoms": 24, "thickness_A": 10.5, "surface_cell": {"a": 4.28, "b": 7.41, "gamma": 90.0}}}, "values": {"mean_surface_energy_J_per_m2": 2.53, "work_function_eV": [4.89, 3.77], "mean_tensile_surface_stress_averaged_over_directions_N_per_m": 2.8, "outer_atoms_move_out_from_slab_middle_A": [{"Ir": -0.22}, {"Mg": 0.11, "Fe": -0.15}], "moment_within_spheres_of_topmost_atoms_μB": [{"Fe": 3.34}, {"Fe": 3.35}], "their_moment_within_spheres_in_the_crystal_μB": [{"Fe": 3.39}, {"Fe": 3.39}]}, "ground_state": {"method": "r²SCAN", "program": "dft", "energy_above_hull_meV_per_atom": 0, "magnetic_order": "ferromagnetic"}, "notes_on_the_results": {"notes": ["Another cut of this face gives 2.48 J/m², as the mean of its two sides.", "Another cut of this face gives 2.52 J/m²."]}, "run_times": {"this_property": ["The learned potential PET-OMat, first guess at the structure, which DFT may not use (8 atoms): 6 s on 4 vCPUs (AMD EPYC).", "The learned potential PET-OMat, screening and relaxations of candidate slabs, 4 runs (at most 96 atoms): from 19 s (1 face) to 1.9 min (13 faces) on 16 vCPUs, summing to 3.2 min.", "r²SCAN relaxation in a fixed cell, 6 runs (spin-polarised, cell with vacuum): from 69 s (24 atoms, 54 k-points, 4 steps) to 5.0 min (48 atoms, 25 k-points, 5 steps) on 16 vCPUs (Intel Xeon), summing to 13 min.", "r²SCAN single point, 11 runs (spin-polarised): from 16 s (8 atoms, 1,872 k-points) to 6.2 min (48 atoms, 56 k-points, cell with vacuum) on 16 vCPUs (Intel Xeon), summing to 22 min.", "Together these used 10 vCPU-hours.", "These runs were for 6 cuts of its faces together."]}}